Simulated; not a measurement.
{"defect": "a vacancy of N", "passivant": "H", "place": "2.1 Å into the amorphous Si₃N₄ from interface 1, Si(001) under Si₃N₄", "stack": "Si₃N₄ on Si(001)", "series": ["the passivants of one N vacancy (at N224, a vacancy of N) in a stack of Si₃N₄ on Si(001), by the passivant", "H at the N vacancy of amorphous Si₃N₄ in a stack of Si₃N₄ on Si(001), by its depth at interface 1, Si(001) under Si₃N₄"], "model": "The clean cell has 253 atoms and is 11.5 × 11.5 Å in the plane. It repeats 19 Å of Si and 10 Å of amorphous Si₃N₄, with no vacuum. In the plane the Si has r²SCAN's lattice constant (a = 5.444 Å). The film is one small network of about 2.9 g/cm³, which stands in for the glass. 12% of its atoms are H, which its band edges and permittivity leave out. The channel's atoms with one, two and three bonds to N number 1, 6 and 2 at interface 1, and 2, 5 and 3 at interface 2. The cell has one twofold N atom and one fourfold N atom. The cell is one of 48 networks that were annealed by switching bonds under a model of springs, with 18 H atoms on chosen sorts of site. The learned potential PET-MAD relaxed the lowest, and r²SCAN chose among eight for a low energy, a clean gap, a small field in the channel and a usual density. The cell was aged until 47 anneals and pushes with PET-MAD proposed nothing that r²SCAN put 0.01 eV lower. r²SCAN then relaxed its atoms and its period. A real interface has many local structures, and this is only one.", "method": "Plane-wave PAW DFT in our DFT code, with waves that fade out about a cutoff of 510 eV and end at 561, the one k-point (¼, ¼, ¼) and 0.01 eV of Gaussian smearing. The meta-GGA r²SCAN and the screened hybrid HSE06 each relaxed all the atoms, at a fixed lattice. The learned potential PET-MAD, which knows no charge, relaxed 70 starts of the bare defect and 90 with the passivant, and proposed their forms. Rough neutral single points, and then the relaxed states' orbitals, suggested which charges could be stable with the Fermi level between about -1.4 and 2.7 eV on HSE06's scale below. No charge past ±4 was tried, nor past ±2 in a cell that differs from the clean one only by an O atom or an added H. r²SCAN relaxed the likeliest forms, and any that were built by rule, with the charge +3, +1, 0, −1 or −3 when bare and +2, +1, 0, −1 or −2 with the passivant. In each charge that the bare defect or the passivated one held, it also relaxed any new form among the lowest two that another learned potential found from those forms and 32 or more distortions. For the bare and the passivated defect that search had two rounds, whose starts and forms are counted together, repeats included. The second had more and other distortions, and handed up to twice as many forms to r²SCAN. The search also started again from lower forms that other searches of this cell had reached. The bare defect's new moves were then tried in the passivated cell too. After that, each cell was started from the other's stable states, with the passivant taken out or put in as ions. At the last, a form in which the passivant had left the vacancy also counted if its charge lay at either of them. Where the passivant lay over 1.2 Å above or below the vacancy, and the fitted dipole put the charge towards that, the model of the images was centred where that dipole was least, of five points from one to the other. At the last, one or more charges were also relaxed from the next charge's atoms. HSE06 relaxed the lowest of them, and further starts. Each charge's lowest state was then solved again with a free spin and a search for lower electronic states. A charge counts only if it stays at the defect, and its periodic images are removed by this study's own solution of Komsa and Pasquarello's model for layered dielectrics. The single points are only of the charges that HSE06 holds. So small a cell can't show a shallow level. A layer's band edges are calculated apart, in the same functional on a k-mesh, and lined up by the potential at its inner atoms. They are the bulk material's, and lack a thin layer's confinement, though a monolayer's are those of the lone sheet. A crystal's have r²SCAN's shift from spin–orbit coupling, which nothing else has, and a glass's lie in the tails of its bands. No energy has vibrations or temperature.", "known_errors": "Against 10 measured activation energies of H₂'s reaction with dangling bonds and of the H's loss, with zero-point terms, HSE06 was 0.35 eV off on average (16% of their size). That missed our marks, but beat predicting no change between like cases. The others' mean misses were: HISS 0.36 eV (17%), r²SCAN 0.39 eV (18%). At the Si and Ge of a channel, its barriers counted from H₂ in the gas were on average 0.33 eV too low (21%), and its energies to free an H atom 0.48 eV too high (18%). Some of the measured barriers count from H₂ dissolved in the oxide, which could move that first error by 0.1 eV (6%) either way. Those are all in Si, SiGe, SiC or SiO₂, and no other material's, passivant's or step's energy was checked. r²SCAN's anharmonic X–H stretches were on average 2.6% from 12 measured ones, some of them on free surfaces. That failed our check, as it did no better between like cases than predicting no change. Against 10 measured levels of dangling bonds at Si and SiC under SiO₂, HSE06 was 0.58 eV off on average (28% of the gap). That failed our check, as it did no better between like cases than predicting no change. On Si its +1/0 levels were on average 0.31 eV too low (28%), and its 0/−1 levels 0.13 eV too high (12%). On SiC those of a C adatom over a second-layer C, which may not be the measured centre, were 2.01 eV too high (62%). Against 46 measured levels of main-group defects in bulk crystals, placed in the middle of such stacks' channels, HSE06 gave a value for 43, and was 0.13 eV off on average (7% of the gap). That missed our marks, but beat predicting no change between like cases. Against 24 measured levels of transition metals placed likewise, HSE06 was 0.18 eV off on average (13% of the gap). That passed our check. Against 9 measured levels in insulators, which are less surely assigned, HSE06 gave a value for 7, and was 0.54 eV off on average (8% of the insulator's calculated gap), mostly too low. That missed our marks, but beat predicting no change between like cases. Against 36 measured valence offsets at insulators, HSE06 was 0.73 eV off on average (36% of their size), mostly too low. That missed our marks, but beat predicting no change between like cases. HSE06's isotropic hyperfine couplings were a median of 22% from 9 measured ones. That missed our marks, but beat predicting no change between like cases. This stack's HSE06 barrier for holes from Si into amorphous Si₃N₄, as a mean over its interfaces, is 0.43 eV (23%) under the median of 5 laboratories' measurements. This stack's HSE06 barrier for electrons from the valence edge of Si into amorphous Si₃N₄, as a mean over its interfaces, is 0.20 eV (6%) under one laboratory's measurement. At the nitride's K centre (a dangling bond on Si with three N behind it), HSE06 had the neutral's spin on that Si, as measured, at 6 of 6 sites, and the measured negative U at 2 of 6 sites (with no value at 1). The mean of its two levels was 1.22 eV too low (27% of the gap). This is no independent check. A 4×4 k-mesh moved r²SCAN's formation energies of seven defects by up to 0.03 eV (about 1%) in a stack on Si that is 12 Å wide, and a Si vacancy's by 0.18 eV (about 5%) in one of 11 Å. The search for forms had one round unless the method says two, and it can miss a lower one, above all in a glass. After one round, a harder search put some charge over 0.1 eV lower in r²SCAN in 18 of 70 random defects, by 0.55 eV on average (19% of those formation energies) and up to 1.3. After two, a third round did so in 8 of 50 others, by 0.47 eV on average (23% of those formation energies) and up to 1.0. A state with fewer than two unpaired electrons had our DFT code's light search for lower electronic states, and its standard one lowered none of 180 such states. In 139 defects, VASP's r²SCAN levels on the same structures differed by 0.02 eV on average (0.8% of the first layer's HSE06 gap). In 73 cases drawn at random, a wider search from another seed found a passivated form over 0.1 eV lower in r²SCAN for 21, by up to 3.44 eV (74% of its binding energy). In 69 cases, VASP's r²SCAN binding energy on the same structures differed by 0.03 eV on average (0.5%).", "notes": ["In HSE06's charge +2 the passivant has left the vacancy's neighbours, and bonds only to N206. That charge's energies and levels are those of the open vacancy with the passivant beside it.", "In HSE06's charge +1 the passivant has left the vacancy's neighbours, and bonds only to N206. That charge's energies and levels are those of the open vacancy with the passivant beside it.", "This site's other passivants may count from the higher form, so their energies needn't compare with these.", "The lone interstitial: In HSE06's charge +1 it brings the new bonds N139–Si178 and N215–H254.", "At a level outside the gap of Si, one of the two charges would in time give its carrier to those bands. It stays at the defect here, since this thin cell's gap is wider or its own atoms hold it.", "Bare: In HSE06's charge +1, 0 and −1 the stack has rebonded well beyond the defect, and an atom over 5 Å away has moved by over 1 Å. Its energy and levels include that rearrangement.", "Bare: In HSE06's charge +1, 0 and −1 one of the stack's own H atoms has left its bond (N141–H142), which makes another defect. Its energy and levels include that reaction.", "Bare: The defect may have further levels in its own layer's wider gap, since a charge whose orbital lies in the bands of Si can't be kept on it here.", "With the passivant: In HSE06's charge +2, +1, 0, −1 and −2 the stack has rebonded well beyond the defect, and an atom over 5 Å away has moved by over 1 Å. Its energy and levels include that rearrangement.", "With the passivant: In HSE06's charge +2, +1, 0, −1 and −2 one of the stack's own H atoms has left its bond (N141–H142 and N143–H144), which makes another defect. Its energy and levels include that reaction.", "With the passivant: The defect may have further levels in its own layer's wider gap, since a charge whose orbital lies in the bands of Si can't be kept on it here.", "With the passivant: A level within about 1 eV of an edge of amorphous Si₃N₄ may be that of a carrier which the glass traps by itself, beside the defect.", "With the passivant: In charge −2 it lies 0.9 Å into the amorphous Si₃N₄ from interface 1, Si(001) under Si₃N₄.", "Bare: In HSE06's charge +1, 0 and −1 the atoms that have moved or rebonded reach nearly or right across the cell, so that form may need its own periodic images. "], "conventions": "Edges, levels and orbitals count from each functional's own valence edge of Si, where that layer comes nearest to the bare defect, though a lone interstitial inside that layer counts from the edge at its own place. A built-in field makes that edge vary with depth, which moves any energy that changes the charge. A binding energy is what it takes to remove the passivant, and a reaction energy is negative where passivation gives energy off. An energy at an edge or at mid-gap has the Fermi level there in Si, and each defect in its lowest held charge. Atoms keep their numbers in the clean stack, added ones follow those, and z runs across the layers. Each near atom is at its periodic image nearest the defect, so a bond may cross the cell's edge. An IAO charge is an atom's charge in our DFT code's intrinsic atomic orbitals.", "band_edges_eV": {"HSE06": {"Si": {"valence": 0.0, "conduction": 1.13}, "amorphous Si₃N₄": {"valence": -1.46, "conduction": 2.98}}, "HISS": {"Si": {"valence": 0.0, "conduction": 1.41}, "amorphous Si₃N₄": {"valence": -1.74, "conduction": 3.54}}, "TASK": {"Si": {"valence": 0.0, "conduction": 1.0}, "amorphous Si₃N₄": {"valence": -1.36, "conduction": 3.15}}, "r²SCAN": {"Si": {"valence": 0.0, "conduction": 0.76}, "amorphous Si₃N₄": {"valence": -1.12, "conduction": 2.43}}, "G₀W₀ from HSE06, in the bulk crystal, on HSE06's scale, with no like correction to the defect's levels": {"known_error": "G₀W₀'s edges aren't shown to be better than the hybrids'. It has no vertex terms or vibrations, its gap of Si is 1.41 eV, or 26% over the 1.12 measured at room temperature, and a start from r²SCAN made seven crystals' gaps 6 to 15% narrower.", "Si": {"valence": -0.55, "conduction": 0.86}}}, "binding_energy_eV": {"against a free H atom": {"with both in charge +1": {"HSE06": 2.83, "HISS": 2.95, "r²SCAN": 2.92}, "with both in charge 0": {"HSE06": 3.89, "HISS": 3.99, "r²SCAN": 3.91}, "with both in charge −1": {"HSE06": 2.4, "HISS": 2.67, "r²SCAN": 2.59}, "at the valence edge": {"HSE06": 3.41, "HISS": 3.31, "r²SCAN": 3.8}, "at mid-gap": {"HSE06": 3.89, "HISS": 3.99, "r²SCAN": 3.91}, "at the conduction edge": {"HSE06": 3.89, "HISS": 3.99, "r²SCAN": 3.91}}, "against interstitial H, as found at one place 4.3 Å into the amorphous Si₃N₄": {"at the valence edge, where HSE06 gives that the charge +1": {"HSE06": 0.52, "r²SCAN": 1.19}, "at mid-gap, where HSE06 gives that the charge +1": {"HSE06": 1.56, "r²SCAN": 1.68}, "at the conduction edge, where HSE06 gives that the charge +1": {"HSE06": 2.12, "r²SCAN": 2.06}}}, "reaction_energy_at_mid-gap_eV": {"exchanging atoms with H₂ molecules": {"HSE06": -1.62, "HISS": -1.72, "r²SCAN": -1.57}}, "effect on the gap of Si": {"bare, it has a deep level in the gap; with the passivant, it is neutral across the gap": ["HSE06", "HISS", "TASK", "r²SCAN"]}, "lowest_held_charges_as_the_Fermi_level_rises_through_that_gap": {"bare": {"HSE06": ["+1", "0"], "HISS": ["+1", "0"], "TASK": ["+1", "0"], "r²SCAN": ["+1", "0"]}, "passivated": {"HSE06": ["0"], "HISS": ["0"], "TASK": ["0"], "r²SCAN": ["0"]}}, "charge_transition_levels_eV": {"bare": {"+1/0": {"HSE06": 0.47, "HISS": 0.67, "TASK": 0.11, "r²SCAN": 0.11}, "0/−1": {"HSE06": 1.2, "HISS": 1.55, "TASK": 1.06, "r²SCAN": 0.94}}, "passivated": {"+2/+1, which are never the lowest together in HSE06": {"HSE06": 0.13, "HISS": 0.3, "TASK": -0.25, "r²SCAN": -0.22}, "+2/0": {"HSE06": -0.22, "HISS": -0.03, "TASK": -0.73, "r²SCAN": -0.55}, "+1/0, which are never the lowest together in HSE06": {"HSE06": -0.58, "HISS": -0.36, "TASK": -1.21, "r²SCAN": -0.88}, "0/−1, which are never the lowest together in HSE06": {"HSE06": 2.69, "HISS": 2.87, "TASK": 2.53, "r²SCAN": 2.25}, "0/−2": {"HSE06": 2.08, "HISS": 2.32, "TASK": 1.59, "r²SCAN": 1.62}, "−1/−2, which are never the lowest together in HSE06": {"HSE06": 1.47, "HISS": 1.76, "TASK": 0.65, "r²SCAN": 0.98}}}, "agreement_of_the_functionals": {"spread_of_the_binding_energy_at_mid-gap": "0.10 eV, or 3% of HSE06's binding energy", "all_give_the_reaction_with_the_elements_one_sign": true}, "bare_at_mid-gap_in_HSE06": [{"charge": "0", "net_spin_moment_mu_B": 1, "atoms": [{"atom": "Si163", "bonds_angstrom": {"N143": 1.733, "N245": 1.75, "N222": 1.775}, "bond_angles_degrees": [109.3, 110.1, 112.3], "iao_charge": 1.08, "iao_charge_in_the_clean_stack": 1.45}, {"atom": "Si191", "bonds_angstrom": {"N208": 1.692, "N242": 1.715, "N248": 1.795, "Si158": 2.429}, "bond_angles_degrees": [104.5, 106.7, 106.8, 109.4, 113.1, 116.0], "iao_charge": 1.14, "iao_charge_in_the_clean_stack": 1.47}, {"atom": "Si192", "bonds_angstrom": {"N206": 1.705, "N141": 1.739, "N242": 1.744, "N200": 1.759}, "bond_angles_degrees": [91.7, 94.4, 109.5, 115.3, 115.9, 125.8], "iao_charge": 1.48, "iao_charge_in_the_clean_stack": 1.47}, {"atom": "Si121", "bonds_angstrom": {"H122": 1.48, "N218": 1.691, "N238": 1.742, "N201": 1.754}, "bond_angles_degrees": [94.9, 103.0, 111.5, 113.6, 115.4, 118.9], "iao_charge": 1.22, "iao_charge_in_the_clean_stack": 1.25}, {"atom": "N228", "bonds_angstrom": {"Si182": 1.688, "Si184": 1.696, "Si171": 1.901}, "bond_angles_degrees": [94.8, 125.9, 132.4], "iao_charge": -1.14, "iao_charge_in_the_clean_stack": -1.14}, {"atom": "N141", "bonds_angstrom": {"Si190": 1.669, "Si192": 1.739, "Si171": 1.793}, "bond_angles_degrees": [94.6, 117.3, 145.7], "iao_charge": -1.16, "iao_charge_in_the_clean_stack": -1.03}, {"atom": "H142", "bonds_angstrom": {"N242": 1.014}, "iao_charge": 0.31, "iao_charge_in_the_clean_stack": 0.31}, {"atom": "Si158", "bonds_angstrom": {"N133": 1.721, "N227": 1.788, "Si117": 2.413, "Si191": 2.429}, "bond_angles_degrees": [89.0, 96.2, 98.3, 112.1, 127.9, 135.8], "iao_charge": 0.77, "iao_charge_in_the_clean_stack": 1.19}], "distances_across_the_defect_angstrom": {"Si191–Si192": 3.37, "Si163–Si191": 3.5, "Si163–Si192": 4.22}, "new_bonds_angstrom": {"Si121–N238": 1.74, "N141–Si192": 1.74, "H142–N242": 1.01, "N147–Si190": 1.91, "Si158–Si191": 2.43, "Si171–N228": 1.9}, "broken_bonds_angstrom": {"Si121–N228": 3.06, "N141–H142": 2.17, "Si158–N238": 3.8, "Si190–N242": 3.26}, "largest_move_of_a_host_atom_angstrom": {"within 5 Å": 2.17, "beyond": 1.89}, "hirshfeld_spins": {"Si163": 0.53, "N222": 0.08}, "hyperfine_couplings_MHz": [{"atom": "Si163", "isotope": "Si-29", "isotropic": -824.9, "principal_values": [-940.3, -767.8, -766.7]}, {"atom": "N245", "isotope": "N-14", "isotropic": 31.7, "principal_values": [28.7, 28.9, 37.6]}, {"atom": "N143", "isotope": "N-14", "isotropic": 23.7, "principal_values": [21.2, 21.6, 28.4]}, {"atom": "N222", "isotope": "N-14", "isotropic": 12.3, "principal_values": [7.7, 8.0, 21.1]}], "localised_orbitals": [{"eV": -0.3, "spin": "up", "filling": 1.0, "share_on_the_near_atoms": 0.5, "largest_shares": {"Si163": 0.27, "N222": 0.06, "N245": 0.04}}], "included_correction_for_periodic_images_eV": -0.02}], "passivated_in_HSE06": [{"charge": "+2", "net_spin_moment_mu_B": 0, "atoms": [{"atom": "H254", "bonds_angstrom": {"N206": 1.014}, "iao_charge": 0.32}, {"atom": "Si121", "bonds_angstrom": {"H122": 1.477, "N218": 1.697, "N238": 1.738, "N201": 1.748}, "bond_angles_degrees": [94.4, 104.6, 111.5, 113.1, 113.7, 119.7], "iao_charge": 1.23, "iao_charge_in_the_clean_stack": 1.25}, {"atom": "N228", "bonds_angstrom": {"Si182": 1.674, "Si184": 1.716, "Si171": 1.737}, "bond_angles_degrees": [96.4, 126.2, 130.7], "iao_charge": -1.15, "iao_charge_in_the_clean_stack": -1.14}, {"atom": "N141", "bonds_angstrom": {"Si190": 1.712, "Si192": 1.754, "Si171": 1.757}, "bond_angles_degrees": [110.3, 113.5, 134.5], "iao_charge": -1.14, "iao_charge_in_the_clean_stack": -1.03}, {"atom": "H142", "bonds_angstrom": {"N242": 1.013}, "iao_charge": 0.31, "iao_charge_in_the_clean_stack": 0.31}, {"atom": "Si158", "bonds_angstrom": {"N133": 1.741, "N227": 1.785, "Si117": 2.4, "Si191": 2.435}, "bond_angles_degrees": [91.1, 96.1, 98.1, 109.8, 129.4, 136.2], "iao_charge": 0.77, "iao_charge_in_the_clean_stack": 1.19}, {"atom": "N238", "bonds_angstrom": {"Si121": 1.738, "Si118": 1.751, "Si184": 1.757}, "bond_angles_degrees": [104.2, 110.2, 145.0], "iao_charge": -1.1, "iao_charge_in_the_clean_stack": -1.14}, {"atom": "Si171", "bonds_angstrom": {"N228": 1.737, "N141": 1.757, "N229": 1.791, "N235": 1.806}, "bond_angles_degrees": [85.2, 97.9, 102.9, 115.2, 122.1, 131.4], "iao_charge": 1.48, "iao_charge_in_the_clean_stack": 1.48}], "new_bonds_angstrom": {"Si121–N238": 1.74, "N141–Si192": 1.75, "H142–N242": 1.01, "N147–Si190": 1.9, "Si158–Si191": 2.44, "Si171–N228": 1.74, "N206–H254": 1.01}, "broken_bonds_angstrom": {"Si121–N228": 2.98, "N141–H142": 2.23, "Si158–N238": 3.72, "Si171–N206": 2.7, "Si190–N242": 3.21}, "largest_move_of_a_host_atom_angstrom": {"within 5 Å": 2.21, "beyond": 1.27}, "included_correction_for_periodic_images_eV": 0.36}, {"charge": "+1", "net_spin_moment_mu_B": 1, "atoms": [{"atom": "H254", "bonds_angstrom": {"N206": 1.015}, "iao_charge": 0.32}, {"atom": "Si163", "bonds_angstrom": {"N143": 1.732, "N245": 1.751, "N222": 1.768}, "bond_angles_degrees": [109.0, 110.3, 112.9], "iao_charge": 1.07, "iao_charge_in_the_clean_stack": 1.45}, {"atom": "Si121", "bonds_angstrom": {"H122": 1.477, "N218": 1.692, "N238": 1.745, "N201": 1.752}, "bond_angles_degrees": [94.9, 103.7, 112.1, 112.7, 114.1, 119.6], "iao_charge": 1.22, "iao_charge_in_the_clean_stack": 1.25}, {"atom": "N228", "bonds_angstrom": {"Si182": 1.681, "Si184": 1.715, "Si171": 1.738}, "bond_angles_degrees": [95.9, 127.2, 130.3], "iao_charge": -1.15, "iao_charge_in_the_clean_stack": -1.14}, {"atom": "N141", "bonds_angstrom": {"Si190": 1.71, "Si192": 1.753, "Si171": 1.756}, "bond_angles_degrees": [109.6, 114.2, 134.8], "iao_charge": -1.14, "iao_charge_in_the_clean_stack": -1.03}, {"atom": "H142", "bonds_angstrom": {"N242": 1.013}, "iao_charge": 0.31, "iao_charge_in_the_clean_stack": 0.31}, {"atom": "Si158", "bonds_angstrom": {"N133": 1.74, "N227": 1.786, "Si117": 2.406, "Si191": 2.434}, "bond_angles_degrees": [90.8, 95.6, 97.8, 110.5, 129.9, 136.0], "iao_charge": 0.77, "iao_charge_in_the_clean_stack": 1.19}, {"atom": "N238", "bonds_angstrom": {"Si121": 1.745, "Si118": 1.751, "Si184": 1.755}, "bond_angles_degrees": [103.4, 110.8, 145.3], "iao_charge": -1.11, "iao_charge_in_the_clean_stack": -1.14}], "new_bonds_angstrom": {"Si121–N238": 1.74, "N141–Si192": 1.75, "H142–N242": 1.01, "N147–Si190": 1.91, "Si158–Si191": 2.43, "Si171–N228": 1.74, "N206–H254": 1.02}, "broken_bonds_angstrom": {"Si121–N228": 2.97, "N141–H142": 2.23, "Si158–N238": 3.74, "Si171–N206": 2.66, "Si190–N242": 3.2}, "largest_move_of_a_host_atom_angstrom": {"within 5 Å": 2.22, "beyond": 1.13}, "hirshfeld_spins": {"Si163": 0.52}, "hyperfine_couplings_MHz": [{"atom": "Si163", "isotope": "Si-29", "isotropic": -794.9, "principal_values": [-908.9, -738.4, -737.4]}, {"atom": "N245", "isotope": "N-14", "isotropic": 32.9, "principal_values": [29.8, 30.0, 38.9]}, {"atom": "N143", "isotope": "N-14", "isotropic": 24.6, "principal_values": [22.1, 22.4, 29.4]}, {"atom": "N222", "isotope": "N-14", "isotropic": 11.0, "principal_values": [6.6, 6.9, 19.6]}], "localised_orbitals": [{"eV": 1.68, "spin": "down", "filling": 0.0, "share_on_the_near_atoms": 0.35, "largest_shares": {"Si163": 0.2, "Si114": 0.04, "N222": 0.04, "N245": 0.04}}], "included_correction_for_periodic_images_eV": 0.06}, {"charge": "0", "net_spin_moment_mu_B": 0, "atoms": [{"atom": "H254", "bonds_angstrom": {"Si163": 1.471}, "iao_charge": -0.15}, {"atom": "Si121", "bonds_angstrom": {"H122": 1.48, "N218": 1.691, "N238": 1.743, "N201": 1.754}, "bond_angles_degrees": [94.9, 102.9, 111.6, 113.6, 115.5, 118.9], "iao_charge": 1.22, "iao_charge_in_the_clean_stack": 1.25}, {"atom": "N228", "bonds_angstrom": {"Si182": 1.687, "Si184": 1.695, "Si171": 1.898}, "bond_angles_degrees": [94.9, 125.8, 132.4], "iao_charge": -1.14, "iao_charge_in_the_clean_stack": -1.14}, {"atom": "N141", "bonds_angstrom": {"Si190": 1.67, "Si192": 1.738, "Si171": 1.793}, "bond_angles_degrees": [94.6, 117.3, 145.9], "iao_charge": -1.16, "iao_charge_in_the_clean_stack": -1.03}, {"atom": "H142", "bonds_angstrom": {"N242": 1.014}, "iao_charge": 0.31, "iao_charge_in_the_clean_stack": 0.31}, {"atom": "Si158", "bonds_angstrom": {"N133": 1.721, "N227": 1.788, "Si117": 2.414, "Si191": 2.424}, "bond_angles_degrees": [88.9, 96.3, 98.3, 112.0, 127.9, 135.8], "iao_charge": 0.77, "iao_charge_in_the_clean_stack": 1.19}, {"atom": "N238", "bonds_angstrom": {"Si121": 1.743, "Si118": 1.747, "Si184": 1.768}, "bond_angles_degrees": [104.0, 111.0, 144.4], "iao_charge": -1.11, "iao_charge_in_the_clean_stack": -1.14}, {"atom": "Si190", "bonds_angstrom": {"N141": 1.67, "N253": 1.719, "N149": 1.734, "N147": 1.908}, "bond_angles_degrees": [85.3, 105.5, 109.7, 110.5, 118.9, 121.8], "iao_charge": 1.49, "iao_charge_in_the_clean_stack": 1.5}], "new_bonds_angstrom": {"Si121–N238": 1.74, "N141–Si192": 1.74, "H142–N242": 1.01, "N147–Si190": 1.91, "Si158–Si191": 2.42, "Si163–H254": 1.47, "Si171–N228": 1.9}, "broken_bonds_angstrom": {"Si121–N228": 3.06, "N141–H142": 2.17, "Si158–N238": 3.8, "Si190–N242": 3.25}, "largest_move_of_a_host_atom_angstrom": {"within 5 Å": 2.16, "beyond": 1.89}, "included_correction_for_periodic_images_eV": -0.02, "near_atoms_angstrom": {"H254": [0.0, 0.0, 0.0], "Si163": [0.48, 1.39, 0.05], "N245": [-0.86, 2.35, -0.51], "N248": [1.65, -1.26, -1.55], "N143": [0.9, 1.84, 1.67], "N222": [1.88, 1.57, -1.02], "Si114": [1.46, 0.38, -2.28], "N242": [1.29, -2.17, 1.23], "Si191": [2.39, -1.57, 0.06], "N230": [-1.76, 1.43, 1.87], "N208": [2.94, -0.11, 0.72], "N206": [-1.5, -1.51, 2.35], "Si192": [0.13, -1.97, 2.53], "Si181": [-2.37, 2.16, 0.42], "H144": [1.79, 2.34, 1.72], "H142": [1.11, -3.13, 0.99], "Si105": [-0.78, 0.91, -3.27], "N141": [-0.29, -3.66, 2.57], "Si171": [-2.03, -3.37, 2.22], "N218": [-3.06, 3.69, 1.0], "Si158": [4.35, -2.93, -0.34], "N201": [-2.13, 4.75, -1.11], "Si184": [-3.22, -4.4, 0.09], "N228": [-2.15, -5.0, 1.25], "Si182": [-2.01, 4.93, 1.72], "Si190": [0.83, -4.72, 3.19], "Si121": [-3.69, 4.46, -0.36], "Si117": [4.84, -2.19, -2.59], "H122": [-4.7, 3.69, -1.12], "N133": [-5.56, -2.6, 0.09], "N149": [1.96, -5.47, 2.11], "N227": [4.25, -4.51, 0.49], "N253": [1.66, -3.98, 4.5], "N238": [-4.52, -5.6, 0.0], "N147": [-0.09, 5.84, 4.54], "Si118": [5.3, 5.73, -0.04]}}, {"charge": "−1", "net_spin_moment_mu_B": 1, "atoms": [{"atom": "H254", "bonds_angstrom": {"Si163": 1.477}, "iao_charge": -0.15}, {"atom": "Si192", "bonds_angstrom": {"N200": 1.757, "N206": 1.778, "N242": 1.78}, "bond_angles_degrees": [103.3, 107.0, 122.8], "iao_charge": 1.07, "iao_charge_in_the_clean_stack": 1.47}, {"atom": "Si121", "bonds_angstrom": {"H122": 1.484, "N218": 1.689, "N201": 1.743, "N238": 1.758}, "bond_angles_degrees": [97.7, 102.5, 109.6, 115.4, 115.7, 116.4], "iao_charge": 1.23, "iao_charge_in_the_clean_stack": 1.25}, {"atom": "N228", "bonds_angstrom": {"H142": 1.058, "Si184": 1.68, "Si182": 1.681}, "bond_angles_degrees": [102.5, 112.2, 126.0], "iao_charge": -1.1, "iao_charge_in_the_clean_stack": -1.14}, {"atom": "N141", "bonds_angstrom": {"Si190": 1.648, "Si171": 1.66}, "bond_angles_degrees": [140.3], "iao_charge": -1.21, "iao_charge_in_the_clean_stack": -1.03}, {"atom": "H142", "bonds_angstrom": {"N228": 1.058}, "iao_charge": 0.31, "iao_charge_in_the_clean_stack": 0.31}, {"atom": "Si158", "bonds_angstrom": {"N133": 1.736, "N227": 1.747, "Si117": 2.41, "Si191": 2.463}, "bond_angles_degrees": [91.7, 94.2, 102.5, 108.0, 132.0, 132.2], "iao_charge": 0.79, "iao_charge_in_the_clean_stack": 1.19}, {"atom": "N238", "bonds_angstrom": {"Si118": 1.752, "Si121": 1.758, "Si184": 1.781}, "bond_angles_degrees": [105.5, 108.3, 144.3], "iao_charge": -1.11, "iao_charge_in_the_clean_stack": -1.14}], "new_bonds_angstrom": {"Si121–N238": 1.76, "H142–N228": 1.06, "Si158–Si191": 2.46, "Si163–H254": 1.48}, "broken_bonds_angstrom": {"Si121–N228": 2.8, "N141–H142": 1.57, "Si158–N238": 3.82}, "largest_move_of_a_host_atom_angstrom": {"within 5 Å": 1.42, "beyond": 2.19}, "hirshfeld_spins": {"Si192": 0.52}, "hyperfine_couplings_MHz": [{"atom": "Si192", "isotope": "Si-29", "isotropic": -938.9, "principal_values": [-1072.3, -872.6, -871.8]}, {"atom": "N206", "isotope": "N-14", "isotropic": 31.2, "principal_values": [28.2, 28.5, 36.7]}, {"atom": "Si163", "isotope": "Si-29", "isotropic": -28.4, "principal_values": [-34.2, -25.9, -25.1]}, {"atom": "N200", "isotope": "N-14", "isotropic": 22.5, "principal_values": [19.4, 19.6, 28.5]}], "included_correction_for_periodic_images_eV": 0.08}, {"charge": "−2", "net_spin_moment_mu_B": 0, "atoms": [{"atom": "H254", "bonds_angstrom": {"Si163": 1.48}, "iao_charge": -0.15}, {"atom": "Si121", "bonds_angstrom": {"H122": 1.483, "N218": 1.676, "N201": 1.751, "N238": 1.76}, "bond_angles_degrees": [97.5, 100.5, 110.9, 115.6, 116.3, 116.8], "iao_charge": 1.23, "iao_charge_in_the_clean_stack": 1.25}, {"atom": "N228", "bonds_angstrom": {"H142": 1.074, "Si184": 1.693, "Si182": 1.705}, "bond_angles_degrees": [102.0, 108.9, 128.9], "iao_charge": -1.1, "iao_charge_in_the_clean_stack": -1.14}, {"atom": "N141", "bonds_angstrom": {"Si190": 1.639, "Si171": 1.655}, "bond_angles_degrees": [131.6], "iao_charge": -1.21, "iao_charge_in_the_clean_stack": -1.03}, {"atom": "H142", "bonds_angstrom": {"N228": 1.074}, "iao_charge": 0.3, "iao_charge_in_the_clean_stack": 0.31}, {"atom": "N143", "bonds_angstrom": {"Si163": 1.752, "Si166": 1.831, "Si192": 1.834}, "bond_angles_degrees": [103.3, 112.4, 139.0], "iao_charge": -1.06, "iao_charge_in_the_clean_stack": -1.05}, {"atom": "H144", "bonds_angstrom": {"Si166": 1.471}, "iao_charge": -0.18, "iao_charge_in_the_clean_stack": 0.32}, {"atom": "Si158", "bonds_angstrom": {"N133": 1.734, "N227": 1.734, "Si117": 2.411, "Si191": 2.48}, "bond_angles_degrees": [92.4, 93.0, 101.4, 109.1, 131.1, 133.8], "iao_charge": 0.81, "iao_charge_in_the_clean_stack": 1.19}], "new_bonds_angstrom": {"Si121–N238": 1.76, "H142–N228": 1.07, "N143–Si192": 1.83, "H144–Si166": 1.47, "Si158–Si191": 2.48, "Si163–H254": 1.48}, "broken_bonds_angstrom": {"Si121–N228": 2.78, "N141–H142": 1.5, "N143–H144": 2.55, "Si158–N238": 3.84, "Si166–N230": 2.9}, "largest_move_of_a_host_atom_angstrom": {"within 5 Å": 1.58, "beyond": 2.35}, "included_correction_for_periodic_images_eV": 0.3}], "hydrogen's_vibrations_in_r²SCAN": {"charge": "0", "stretches_with_only_that_bond's_atoms_moving_per_cm": [{"bond": "Si163–H254", "length_angstrom": 1.469, "with_H": {"harmonic": 2287, "anharmonic_fundamental": 2222}, "with_D": {"harmonic": 1646, "anharmonic_fundamental": 1612}}], "harmonic_modes_of_its_H_with_all_other_atoms_held_per_cm": [829, 908, 2253], "their_zero_point_energy_eV": {"H": 0.247, "D": 0.175}}, "higher_forms_with_the_passivant": {"charge +2": {"HSE06": [{"eV_higher": 0.8, "net_spin_moment_mu_B": 0, "new_bonds_angstrom": {"Si121–N238": 1.74, "N141–Si192": 1.74, "H142–N242": 1.02, "N147–Si190": 1.89, "Si158–Si191": 2.42, "Si171–N228": 1.91, "N248–H254": 1.03}, "broken_bonds_angstrom": {"Si121–N228": 3.07, "N141–H142": 2.15, "Si158–N238": 3.74, "Si190–N242": 3.29}}, {"eV_higher": 1.04, "net_spin_moment_mu_B": 0, "new_bonds_angstrom": {"N141–Si192": 1.76, "H142–N242": 1.02, "N147–Si190": 1.87, "Si163–Si191": 2.25, "N242–H254": 1.02}, "broken_bonds_angstrom": {"N141–H142": 2.29, "Si190–N242": 3.31}}], "r²SCAN": [{"eV_higher": 0.79, "net_spin_moment_mu_B": 0, "new_bonds_angstrom": {"Si121–N238": 1.74, "N141–Si192": 1.74, "H142–N242": 1.02, "N147–Si190": 1.9, "Si158–Si191": 2.41, "Si171–N228": 1.91, "N248–H254": 1.03}, "broken_bonds_angstrom": {"Si121–N228": 3.07, "N141–H142": 2.16, "Si158–N238": 3.75, "Si190–N242": 3.3}}, {"eV_higher": 1.05, "net_spin_moment_mu_B": 0, "new_bonds_angstrom": {"Si121–N238": 1.73, "N127–Si163": 2.02, "N141–Si192": 1.74, "H142–N242": 1.02, "N147–Si190": 1.9, "Si158–Si191": 2.43, "Si171–N228": 1.88, "N230–H254": 1.03}, "broken_bonds_angstrom": {"Si121–N228": 3.05, "N141–H142": 2.2, "Si158–N238": 3.78, "Si190–N242": 3.29}}, {"eV_higher": 1.13, "net_spin_moment_mu_B": 0, "new_bonds_angstrom": {"Si121–N238": 1.73, "N127–Si163": 2.01, "N141–Si192": 1.74, "H142–N242": 1.02, "N147–Si190": 1.9, "Si158–Si191": 2.43, "Si171–N228": 1.9, "N208–H254": 1.04}, "broken_bonds_angstrom": {"Si121–N228": 3.06, "N141–H142": 2.17, "Si158–N238": 3.74, "Si190–N242": 3.28}}, {"eV_higher": 1.94, "net_spin_moment_mu_B": 0, "new_bonds_angstrom": {"N127–Si163": 2.0, "Si192–H254": 1.56}}, {"eV_higher": 2.16, "net_spin_moment_mu_B": 0, "new_bonds_angstrom": {"Si163–H254": 1.58, "Si191–H254": 1.83}}, {"eV_higher": 2.23, "net_spin_moment_mu_B": 0, "new_bonds_angstrom": {"Si163–Si191": 2.46, "N248–H254": 1.02}, "broken_bonds_angstrom": {"Si114–N248": 3.26}}, {"eV_higher": 2.75, "net_spin_moment_mu_B": 0, "new_bonds_angstrom": {"Si163–Si191": 2.46, "N242–H254": 1.04}}, {"eV_higher": 2.83, "net_spin_moment_mu_B": 0, "new_bonds_angstrom": {"N206–H254": 1.03}}]}, "charge +1": {"HSE06": [{"eV_higher": 0.67, "net_spin_moment_mu_B": 1, "new_bonds_angstrom": {"Si121–N238": 1.74, "N141–Si192": 1.74, "H142–N242": 1.02, "N147–Si190": 1.9, "Si158–Si191": 2.42, "Si171–N228": 1.9, "N248–H254": 1.03}, "broken_bonds_angstrom": {"Si121–N228": 3.06, "N141–H142": 2.16, "Si158–N238": 3.76, "Si190–N242": 3.26}}, {"eV_higher": 2.1, "net_spin_moment_mu_B": 1, "new_bonds_angstrom": {"Si163–H254": 1.54}}], "r²SCAN": [{"eV_higher": 0.66, "net_spin_moment_mu_B": 1, "new_bonds_angstrom": {"Si121–N238": 1.74, "N141–Si192": 1.74, "H142–N242": 1.02, "N147–Si190": 1.9, "Si158–Si191": 2.41, "Si171–N228": 1.9, "N248–H254": 1.03}, "broken_bonds_angstrom": {"Si121–N228": 3.05, "N141–H142": 2.17, "Si158–N238": 3.76, "Si190–N242": 3.26}}, {"eV_higher": 0.81, "net_spin_moment_mu_B": 1, "new_bonds_angstrom": {"Si121–N238": 1.73, "N141–Si192": 1.74, "H142–N242": 1.02, "N147–Si190": 1.91, "Si158–Si191": 2.42, "Si171–N228": 1.88, "N230–H254": 1.05}, "broken_bonds_angstrom": {"Si121–N228": 3.05, "N141–H142": 2.19, "Si158–N238": 3.78, "Si190–N242": 3.26}}, {"eV_higher": 1.22, "net_spin_moment_mu_B": 1, "new_bonds_angstrom": {"Si121–N238": 1.74, "N141–Si192": 1.74, "H142–N242": 1.02, "N147–Si190": 1.91, "Si158–Si191": 2.41, "Si171–N228": 1.9, "N208–H254": 1.04}, "broken_bonds_angstrom": {"Si121–N228": 3.05, "N141–H142": 2.16, "Si158–N238": 3.74, "Si190–N242": 3.27}}, {"eV_higher": 1.98, "net_spin_moment_mu_B": 1, "new_bonds_angstrom": {"Si163–H254": 1.54}}, {"eV_higher": 2.25, "net_spin_moment_mu_B": 1, "new_bonds_angstrom": {"Si163–Si191": 2.38, "N208–H254": 1.02}}, {"eV_higher": 2.4, "net_spin_moment_mu_B": 1, "new_bonds_angstrom": {"Si163–Si191": 2.4, "N248–H254": 1.03}}, {"eV_higher": 2.72, "net_spin_moment_mu_B": 1, "new_bonds_angstrom": {"Si163–Si191": 2.44, "N230–H254": 1.05}}, {"eV_higher": 2.81, "net_spin_moment_mu_B": 1, "new_bonds_angstrom": {"Si163–Si191": 2.35, "N242–H254": 1.03}}]}, "charge 0": {"HSE06": [{"eV_higher": 0.3, "net_spin_moment_mu_B": 0, "new_bonds_angstrom": {"Si121–N238": 1.75, "N141–Si192": 1.8, "H142–N228": 1.01, "Si158–Si191": 2.44, "Si163–H254": 1.48}, "broken_bonds_angstrom": {"Si121–N228": 2.88, "N141–H142": 2.1, "Si158–N238": 3.82}}, {"eV_higher": 1.5, "net_spin_moment_mu_B": 0, "new_bonds_angstrom": {"Si121–N238": 1.75, "N141–Si192": 1.75, "H142–N242": 1.01, "N147–Si190": 1.91, "Si158–Si191": 2.42, "Si171–N228": 1.74, "N206–H254": 1.02}, "broken_bonds_angstrom": {"Si121–N228": 2.96, "N141–H142": 2.23, "Si158–N238": 3.73, "Si171–N206": 2.65, "Si190–N242": 3.18}}], "r²SCAN": [{"eV_higher": 0.32, "net_spin_moment_mu_B": 0, "new_bonds_angstrom": {"Si121–N238": 1.76, "N141–Si192": 1.81, "H142–N228": 1.01, "Si158–Si191": 2.43, "Si163–H254": 1.47}, "broken_bonds_angstrom": {"Si121–N228": 2.88, "N141–H142": 2.12, "Si158–N238": 3.83}}, {"eV_higher": 0.59, "net_spin_moment_mu_B": 0, "new_bonds_angstrom": {"Si121–N238": 1.76, "N141–Si192": 1.8, "H142–N228": 1.01, "Si158–Si191": 2.44, "Si163–H254": 1.48}, "broken_bonds_angstrom": {"Si121–N228": 2.88, "N141–H142": 2.08, "Si158–N238": 3.84}}, {"eV_higher": 1.55, "net_spin_moment_mu_B": 0, "new_bonds_angstrom": {"Si121–N238": 1.75, "N141–Si192": 1.76, "H142–N242": 1.01, "N147–Si190": 1.92, "Si158–Si191": 2.41, "Si171–N228": 1.74, "N206–H254": 1.02}, "broken_bonds_angstrom": {"Si121–N228": 2.96, "N141–H142": 2.24, "Si158–N238": 3.73, "Si171–N206": 2.66, "Si190–N242": 3.19}}, {"eV_higher": 2.02, "net_spin_moment_mu_B": 0, "new_bonds_angstrom": {"Si121–N238": 1.75, "N141–Si192": 1.74, "H142–N242": 1.02, "N147–Si190": 1.91, "Si158–Si191": 2.4, "Si171–N228": 1.9, "N248–H254": 1.03}, "broken_bonds_angstrom": {"Si121–N228": 3.05, "N141–H142": 2.18, "Si158–N238": 3.75, "Si190–N242": 3.23}}, {"eV_higher": 2.23, "net_spin_moment_mu_B": 0, "new_bonds_angstrom": {"Si121–N238": 1.73, "N141–Si192": 1.74, "H142–N242": 1.02, "N147–Si190": 1.92, "Si158–Si191": 2.41, "Si171–N228": 1.87, "N230–H254": 1.05}, "broken_bonds_angstrom": {"Si121–N228": 3.04, "N141–H142": 2.19, "Si158–N238": 3.77, "Si190–N242": 3.23}}, {"eV_higher": 2.31, "net_spin_moment_mu_B": 0, "new_bonds_angstrom": {"Si163–Si191": 2.41, "Si192–H254": 1.43}}, {"eV_higher": 2.52, "net_spin_moment_mu_B": 0, "new_bonds_angstrom": {"Si121–N238": 1.74, "N141–Si192": 1.74, "H142–N242": 1.02, "N147–Si190": 1.91, "Si158–Si191": 2.4, "Si171–N228": 1.89, "N208–H254": 1.04}, "broken_bonds_angstrom": {"Si121–N228": 3.04, "N141–H142": 2.17, "Si158–N238": 3.74, "Si190–N242": 3.23}}, {"eV_higher": 2.78, "net_spin_moment_mu_B": 0, "new_bonds_angstrom": {"Si121–N238": 1.77, "H142–N228": 1.05, "Si158–Si191": 2.42, "N206–H254": 1.03}, "broken_bonds_angstrom": {"Si121–N228": 2.79, "N141–H142": 1.57, "Si158–N238": 3.86}}, {"eV_higher": 2.84, "net_spin_moment_mu_B": 0, "new_bonds_angstrom": {"Si163–H254": 1.46}}, {"eV_higher": 3.32, "net_spin_moment_mu_B": 0, "new_bonds_angstrom": {"Si121–N238": 1.77, "H142–N228": 1.06, "Si158–Si191": 2.44, "N208–H254": 1.06}, "broken_bonds_angstrom": {"Si121–N228": 2.8, "N141–H142": 1.55, "Si158–N238": 3.79}}, {"eV_higher": 3.58, "net_spin_moment_mu_B": 0, "new_bonds_angstrom": {"Si163–H254": 1.6}}, {"eV_higher": 3.83, "net_spin_moment_mu_B": 0, "new_bonds_angstrom": {"Si158–Si191": 2.42, "N248–H254": 1.03}, "broken_bonds_angstrom": {"Si158–N238": 2.79}}, {"eV_higher": 4.25, "net_spin_moment_mu_B": 0, "new_bonds_angstrom": {"Si158–Si191": 2.41, "N242–H254": 1.04}, "broken_bonds_angstrom": {"Si158–N238": 2.75}}]}, "charge −1": {"r²SCAN": [{"eV_higher": 0.03, "net_spin_moment_mu_B": 1, "new_bonds_angstrom": {"Si121–N238": 1.76, "Si158–Si191": 2.47, "Si163–H254": 1.48, "Si183–N228": 2.1}, "broken_bonds_angstrom": {"Si121–N228": 2.76, "Si158–N238": 3.83}}]}, "charge −2": {"HSE06": [{"eV_higher": 0.04, "net_spin_moment_mu_B": 0, "new_bonds_angstrom": {"Si105–N245": 1.8, "Si121–N238": 1.76, "H142–N228": 1.05, "Si158–Si191": 2.46, "Si163–Si192": 2.27, "Si163–N208": 1.83, "Si163–H254": 1.47}, "broken_bonds_angstrom": {"Si97–Si105": 3.2, "Si121–N228": 2.82, "N141–H142": 1.6, "Si158–N238": 3.8, "Si163–N222": 2.78, "Si163–N245": 3.26}}], "r²SCAN": [{"eV_higher": 0.34, "net_spin_moment_mu_B": 0, "new_bonds_angstrom": {"Si105–N245": 1.8, "Si121–N238": 1.76, "H142–N228": 1.05, "Si158–Si191": 2.46, "Si163–Si192": 2.26, "Si163–N208": 1.83, "Si163–H254": 1.46}, "broken_bonds_angstrom": {"Si97–Si105": 3.21, "Si121–N228": 2.83, "N141–H142": 1.59, "Si158–N238": 3.8, "Si163–N222": 2.8, "Si163–N245": 3.25}}, {"eV_higher": 0.7, "net_spin_moment_mu_B": 0, "new_bonds_angstrom": {"Si121–N238": 1.76, "H142–N228": 1.06, "Si158–Si191": 2.45, "Si163–H254": 1.48}, "broken_bonds_angstrom": {"Si121–N228": 2.8, "N141–H142": 1.55, "Si158–N238": 3.82}}, {"eV_higher": 1.33, "net_spin_moment_mu_B": 0, "new_bonds_angstrom": {"Si105–N245": 1.8, "Si121–N238": 1.75, "N141–Si192": 1.88, "H142–N242": 1.01, "N147–Si190": 1.96, "Si158–Si191": 2.39, "Si163–Si192": 2.38, "Si163–N208": 1.89, "Si163–H254": 1.48, "Si171–N228": 1.97}, "broken_bonds_angstrom": {"Si97–Si105": 3.28, "Si121–N228": 3.07, "N141–H142": 2.23, "Si158–N238": 3.76, "Si163–N222": 3.18, "Si163–N245": 3.46, "Si190–N242": 3.06}}]}}, "run_times": ["r²SCAN relaxation in our DFT code, 39 runs (252 to 254 atoms): 48 to 544 s each on 16 vCPUs (AMD EPYC, AMD EPYC 9755, Intel Xeon).", "search of the defect's forms with the learned potential PET-MAD, 6 runs (252 to 254 atoms): 232 to 732 s each on 16 vCPUs (AMD EPYC).", "r²SCAN single point with a search for lower states in our DFT code, 4 runs (253 to 254 atoms): 81 to 457 s each on 16 vCPUs (AMD EPYC, Intel Xeon).", "r²SCAN rough single points on the proposed forms in our DFT code, 17 runs (252 to 254 atoms): 31 to 199 s each on 16 vCPUs (AMD EPYC, AMD EPYC 9755, AMD EPYC 9R45, Intel Xeon, Intel Xeon 6975P-C, Intel Xeon Platinum 8259CL).", "relaxations with a learned potential, and not DFT, 22 runs (252 to 254 atoms): 4 to 16 s each on one shared H100.", "r²SCAN relaxation in our DFT code, 83 runs (252 to 253 atoms): 9 to 32 s each on one H100.", "r²SCAN single point with a search for lower states in our DFT code, 20 runs (252 to 253 atoms): 10 to 25 s each on one H100.", "HSE06 relaxation in our DFT code, 6 runs (253 to 254 atoms): 264 to 1,405 s each on 16 vCPUs (AMD EPYC, Intel Xeon).", "HSE06 single point with a search for lower states in our DFT code, 4 runs (253 to 254 atoms): 389 to 1,078 s each on 32 vCPUs (AMD EPYC, Intel Xeon).", "HSE06 relaxation in our DFT code, 22 runs (252 to 253 atoms): 12 to 29 s each on one H100.", "HSE06 single point with a search for lower states in our DFT code, 18 runs (252 to 253 atoms): 29 to 56 s each on one H100.", "HISS single point with a search for lower states in our DFT code, 8 runs (252 to 253 atoms): 44 to 58 s each on one H100.", "HISS single point with a search for lower states in our DFT code (253 atoms): 376 s on 32 vCPUs (AMD EPYC).", "TASK single point with a search for lower states in our DFT code, 8 runs (252 to 253 atoms): 11 to 28 s each on one H100.", "TASK single point with a search for lower states in our DFT code (253 atoms): 80 s on 16 vCPUs (AMD EPYC).", "r²SCAN displacements of hydrogen in our DFT code (253 atoms): 495 s on 16 vCPUs (Intel Xeon 6975P-C)."]}